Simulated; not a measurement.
{"formula": "Sr2NF", "space_group": "Fd-3m", "property": "self-trapping of a carrier as a small polaron", "of": {"carrier": "electron"}, "method": {"name": "r²SCAN supercell at one k-point, searched from several distortions in PBEsol, with the carrier's self-interaction avoided by taking its energy from an orbital of the distorted, neutral cell and its forces from a run with a twentieth of it", "program": "VASP 6.6.1, with our DFT code for the permittivities", "known_error": "In 34 cases in oxides and halides, of which only three were free holes, it agreed with measurement on whether a carrier traps itself."}, "notes": ["A starting distortion around a single atom was calculated for Sr, and for no other element.", "The remaining notes are on the crystal's structure and ground state.", "The gap in r²SCAN is typically 20 to 30% too narrow, by our tests."], "caution": "Some of these results are doubtful; see the notes after them.", "structure": {"origin_choice": 2, "cell": {"a": 10.644}, "sites": [["Sr", "32e", 0.2411, 0.2411, 0.2411], ["N", "16c", 0, 0, 0], ["F", "16d", 0.5, 0.5, 0.5]], "relaxed_in": "r²SCAN", "starting_structure": "a calculated one from the Open Quantum Materials Database"}, "values": {"trapping_energy_eV": 0.0}, "ground_state": {"method": "r²SCAN", "program": "our DFT code", "energy_above_hull_meV_per_atom": 0, "magnetic_order": "none"}, "notes_on_the_results": {"notes": ["The supercell has 64 atoms, and its images lie 10.6 Å apart. In that cell, at one mean-value k-point, away from Γ, VASP relaxed two starting distortions with PBEsol, in which none bound the electron, and then the likeliest of them with r²SCAN. In r²SCAN, at that k-point, the undistorted cell's lowest empty orbital is 77% on Sr, 12% on N and 11% on F, counting only what lies within spheres about the atoms, which would miss much of it if it is s-like.", "No self-trapped electron was found. From the likeliest starting structure it spread too far to count as localised in both functionals, even when the forces that it exerts on the atoms were artificially increased. So the trapping energy is given as 0. A large polaron, wider than the cell, isn't ruled out.", "Another form of this crystal is 2 meV per atom lower, so this one may be unstable to a distortion that this supercell can't hold."]}, "run_times": {"this_property": ["Our DFT code, r²SCAN single point (16 atoms, 3×3×3 k-mesh): 6 s on 4 vCPUs (AMD EPYC).", "Our DFT code, r²SCAN DFPT Γ-point phonons, permittivity and Born charges with their ground state (16 atoms, 4×4×4 k-mesh, further k-points of its own for the field's response): 23 s on 16 vCPUs (AMD EPYC).", "pydefect, finite-size charge corrections: 3 s on 4 vCPUs (Intel Xeon)."]}}